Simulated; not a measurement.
{"formula": "BaCO3", "space_group": "Pmmn", "property": "Seebeck coefficient against doping and temperature", "of": {"carriers": "holes"}, "method": {"name": "Boltzmann equation at a constant relaxation time, on HSE06's bands with spin–orbit coupling, as our own script fitted them to its levels and r²SCAN's", "program": "The DFT code and BoltzTraP2 26.3.1", "known_error": "In our only tests with gaps over 1 eV in r²SCAN, on three oxides and TiCoSb, whose gaps reach 2.2 eV, it fell short of all 14 measured coefficients, typically by a third."}, "notes": ["BoltzTraP2 interpolated the bands from 413 k-points that symmetry leaves distinct, and misses further points near the edges by about 1 meV.", "Each mass is that of one parabolic band with as many holes and the same conductivity or Seebeck coefficient.", "While one sign of carrier conducts, the coefficient depends on how the relaxation time changes with energy, and not on its length. The second set of values has scattering in proportion to the density of states, which in doped crystals missed measurements by more, nearly always falling short, and sometimes had the wrong sign.", "Doping only moves the Fermi level in the static crystal's bands, which is crude at 10²¹ per cm³. Phonon drag and polarons are left out, and whether the crystal can be so doped or so heated isn't calculated.", "The remaining notes are on the crystal's structure and ground state.", "The gap in r²SCAN is typically 20 to 30% too narrow, by our tests."], "caution": "Some of these results are doubtful; see the notes after them.", "values": {"net_doping_per_cm3": [1e+18, 1e+19, 1e+20, 1e+21], "seebeck_coefficient_microvolt_per_K": {"300 K": [653, 456, 264, 108], "600 K": [755, 557, 360, 176], "900 K": [805, 607, 409, 217]}, "seebeck_coefficient_with_scattering_by_density_of_states_microvolt_per_K": {"300 K": [585, 388, 199, 57], "600 K": [685, 486, 291, 115], "900 K": [744, 545, 348, 162]}, "seebeck_coefficient_by_axis_microvolt_per_K": {"a": {"300 K": [626, 429, 236, 77], "600 K": [708, 509, 312, 124], "900 K": [749, 551, 353, 157]}, "b": {"300 K": [649, 451, 259, 101], "600 K": [738, 540, 343, 155], "900 K": [778, 580, 382, 186]}, "c": {"300 K": [658, 460, 268, 114], "600 K": [766, 568, 371, 188], "900 K": [819, 621, 423, 231]}}, "conductivity_over_relaxation_time_1e18_per_ohm_m_s": {"300 K": [0.012, 0.12, 1.2, 11], "600 K": [0.011, 0.1, 1.0, 9.7], "900 K": [0.009, 0.089, 0.89, 8.4]}, "conductivity_over_relaxation_time_by_axis_1e18_per_ohm_m_s": {"a": {"300 K": [0.0016, 0.016, 0.16, 1.1], "600 K": [0.0011, 0.011, 0.1, 0.8], "900 K": [0.00071, 0.0071, 0.069, 0.57]}, "b": {"300 K": [0.013, 0.13, 1.3, 11], "600 K": [0.01, 0.1, 1.0, 9.0], "900 K": [0.0079, 0.079, 0.78, 7.0]}, "c": {"300 K": [0.022, 0.22, 2.2, 21], "600 K": [0.02, 0.2, 2.0, 19], "900 K": [0.018, 0.18, 1.8, 18]}}, "fermi_level_below_the_valence_band_top_eV": {"300 K": [-0.13, -0.07, -0.01, 0.09], "600 K": [-0.32, -0.2, -0.08, 0.06], "900 K": [-0.54, -0.36, -0.18, 0.01]}, "conductivity_mass_in_electron_masses": {"300 K": [2.3, 2.3, 2.4, 2.6], "600 K": [2.7, 2.7, 2.7, 2.9], "900 K": [3.1, 3.1, 3.2, 3.4]}, "seebeck_mass_in_electron_masses": {"300 K": [3.5, 3.5, 3.5, 4.0], "600 K": [3.8, 3.8, 3.8, 3.9], "900 K": [3.7, 3.7, 3.7, 3.7]}, "highest_power_factor_over_relaxation_time_1e10_W_per_m_K2_s": {"300 K": 13, "600 K": 30, "900 K": 39}, "doping_at_that_power_factor_per_cm3": {"300 K": 9e+20, "600 K": 1e+21, "900 K": 1e+21}, "seebeck_coefficient_at_that_power_factor_microvolt_per_K": {"300 K": 116, "600 K": 176, "900 K": 217}, "gap_of_these_bands_eV": 6.47}, "structure": {"origin_choice": 2, "cell": {"a": 5.188, "b": 5.539, "c": 4.627}, "sites": [["Ba", "2a", 0.25, 0.25, 0.1226], ["C", "2b", 0.25, 0.75, 0.4952], ["O", "2b", 0.25, 0.75, 0.216], ["O", "4e", 0.25, 0.5486, 0.6342]], "relaxed_in": "r²SCAN", "starting_structure": "a calculated one from the Materials Cloud three-dimensional crystals database, as copied in the data set Massive Atomic Diversity"}, "ground_state": {"method": "r²SCAN", "program": "dft", "energy_above_hull_meV_per_atom": 47, "magnetic_order": "none"}, "notes_on_the_results": {"notes": ["The bands are r²SCAN's, corrected by a fit to HSE06's own levels at 60 k-points. Near the edges the fit misses a point that is left out of it by about 2 meV, on average.", "The bands have a gap of 6.47 eV, against a gap of 5.23 eV in r²SCAN with spin–orbit coupling.", "Within 0.3 eV of their top, the valence bands have maxima at the zone-boundary point k = (0, 0, 0.5) (one valley). Here k is in the reciprocal axes of the conventional cell. Valleys with a barrier of under 15 meV between them count as one.", "The values without an axis are for grains of all orientations side by side. It can conduct under 5% as well along a as it does at best, so the coefficient there is of little use.", "The highest power factor is sought among the dopings of 10¹⁷ to 10²¹ per cm³ that give the coefficient the carriers' own sign, and leave the Fermi level within 0.5 eV of the gap. At 600 and 900 K it is still rising at one of those limits.", "The remaining notes are on the crystal's structure and ground state.", "The crystal lies 47 meV per atom above another structure of this formula, a measured one (COD 9013804) in space group Pnma."]}, "run_times": {"this_property": ["r²SCAN+SOC single point with band energies, 7 runs (10 atoms, 72 k-points): from 4 s (bands at 12 k-points) to 19 s (bands at 130 k-points) on 16 vCPUs (AMD EPYC), summing to 79 s.", "r²SCAN+SOC single point with band energies (10 atoms, 72 k-points, bands at 6 k-points): 13 s on 4 vCPUs (AMD EPYC).", "Gaussian-process model of a hybrid's correction to the bands, 3 runs: 1 s each on 4 vCPUs (AMD EPYC), summing to 3 s.", "HSE06+SOC single point with band energies, 2 runs (10 atoms, 36 k-points, light settings): 39 s (bands at 20 k-points) and 46 s (bands at 28 k-points) on 16 vCPUs (AMD EPYC).", "BoltzTraP2, band interpolation and Boltzmann transport (10 atoms, 8 bands, 413 irreducible k-points): 16 s on 4 vCPUs (AMD EPYC).", "BoltzTraP2, band interpolation and search for valleys (10 atoms, 8 bands, 413 irreducible k-points): 13 s on 4 vCPUs (AMD EPYC).", "Together these used 47 vCPU-minutes."]}}